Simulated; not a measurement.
{"material": "Pnma Pd₃B(010) on Fddd TiSi₂(001)", "family": "joints between two conductors", "design": {"substrate": "TiSi2", "film": "Pd3B", "fit": 1}, "method": "One abrupt interface between two stoichiometric slabs in vacuum, at 0 K, with the film strained to the substrate. Indices are on the axes of each space group's standard setting. Each crystal was relaxed beforehand in r²SCAN+rVV10 in VASP. The learned potential PET-MAD ranked its faces and endings, and with D3 chose the arrangement, and but for magnetic metals and some other magnets set the film's thinning and inner displacements and each slab's far face, which DFT holds as they are. r²SCAN+rVV10 in our DFT code (PAW, 480 eV, dipole correction) relaxed up to 6 Å on each side of the interface, and the same atoms of each slab alone, for up to three pairs of endings. The values are those of the pair with the highest work of separation less the cost of its two cuts, which is the potential's less what the bare slabs gain in DFT.", "check_against_measurements": {"summary": "The works were compared with published values for 30 pairs. The 6 pairs of solid elements, whose values rest on estimated surface energies, were 0.27 J/m² off (root mean square), but the 24 of a metal on a carbide, nitride or boride, mostly measured as liquid drops and then raised by 28% (the median by which the solid metals' calculated surface energies exceed their liquids' measured surface tensions), were 1.3 J/m² too high on average, and their differences hardly beat predicting none (1.15 against 1.26 J/m²). The work functions of 41 faces, nearly all of elements, were 0.31 eV off, and 0.11 eV too low on average. Works between other compounds, and the distance, are unchecked. About a fifth of the library was added after this comparison: most of its magnets, ordered alloys and semimetals, every crystal of over 24 atoms, and those with Pr, Nd or a noble gas.", "properties": {"work of separation": {"bar": "missed, with an error in a change of 1.18 J/m², against a bar of 0.45 and 1.44 for predicting no change", "least_change_taken_as_resolved": "1.45 J/m²"}, "contact potential": {"bar": "missed, with an error in a change of 0.41 eV, against a bar of 0.30 and 0.82 for predicting no change", "least_change_taken_as_resolved": "0.45 eV"}}}, "warnings": ["Nothing tests how far the two crystals would react in time, or whether this interface could be grown. Other faces, endings or oxygen contents can give very different values."], "caution": "Some of these results are doubtful; see the notes after them.", "substrate": {"formula": "TiSi2", "space_group": "Fddd", "lattice_lengths_A": [4.777, 8.226, 8.508], "face": "(001)", "cells_in_the_ending": 1, "outer_planes_before_relaxing": "TiSi₂, TiSi₂ at 2.1 Å", "on_the_relaxed_bare_face": "each element's outermost atom lies at a depth of 0.0 Å for Ti and 0.0 Å for Si", "bare_work_function_eV": 3.65}, "film": {"formula": "Pd3B", "space_group": "Pnma", "lattice_lengths_A": [5.474, 7.608, 4.852], "face": "(010)", "cells_in_the_ending": 1, "outer_planes_before_relaxing": "Pd₂, Pd₂B₂ at 1.4 Å, Pd₂ at 2.7 Å", "on_the_relaxed_bare_face": "each element's outermost atom lies at a depth of 0.0 Å for Pd and 1.3 Å for B", "note": "The lattice lengths are the unstrained crystal's, and the bare levels the strained film's.", "bare_work_function_eV": 4.39}, "fit": "3 cells of Pd₃B(010) on 4 of TiSi₂(001), with [001] along [100], in 78.6 Å² and 168 atoms; the film is strained by +0.2% and −1.5% in the plane and +1.2% along its normal", "values": {"work_of_separation_J_per_m2": 3.5, "shortest_distance_across_A": 2.35, "contact_potential_eV": 0.75}, "standard_errors": {}, "definitions": {"work_of_separation_J_per_m2": "The energy to part the interface into two relaxed slabs, with the film still strained.", "shortest_distance_across_A": "The shortest distance between an atom of the substrate and one of the film.", "contact_potential_eV": "The film's work function less the substrate's, on the bare faces that join."}, "search": ["the learned potential PET-MAD, with D3's dispersion, relaxed 32 placings, and has a work of separation of 3.73 J/m² for this one", "TiSi₂ ends, before relaxing and in one cell of its face, in TiSi₂, TiSi₂ at 2.1 Å", "Pd₃B ends, before relaxing and in one cell of its face, in Pd₂, Pd₂B₂ at 1.4 Å, Pd₂ at 2.7 Å"], "other_endings": [], "bonding": "shortest distance across 2.35 Å (Pd–Si, the film's atom first); contacts within 1.17 times their covalent radii and 0.7 Å of both atoms' shortest: Pd–Si 21.6 per nm² at 2.35–2.85 Å, Pd–Ti 15.3 per nm² at 2.55–3.01 Å", "structure": {"cell_A": [[-2.399, 4.131, 0.0], [-14.228, -8.262, 0.0], [0.0, 0.0, 40.32]], "symbols": "Ti Si Si Ti Si Si Ti Si Si Ti Si Si Ti Si Si Ti Si Si Ti Si Si Ti Si Si Ti Si Si Ti Si Si Ti Si Si Ti Si Si Ti Si Si Ti Si Si Ti Si Si Ti Si Si Ti Si Si Ti Si Si Ti Si Si Ti Si Si Ti Si Si Ti Si Si Ti Si Si Ti Si Si Pd Pd Pd Pd B B Pd Pd Pd Pd Pd Pd B B Pd Pd Pd Pd Pd Pd B B Pd Pd Pd Pd Pd Pd B B Pd Pd Pd Pd Pd Pd B B Pd Pd Pd Pd Pd Pd B B Pd Pd Pd Pd Pd Pd B B Pd Pd Pd Pd Pd Pd B B Pd Pd Pd Pd Pd Pd B B Pd Pd Pd Pd Pd Pd B B Pd Pd Pd Pd Pd Pd B B Pd Pd Pd Pd Pd Pd B B Pd Pd", "substrate_atoms": 72, "positions_from_the_learned_potential_A": [[-7.12, -4.13, 6.91], [-9.49, -2.64, 6.93], [-7.14, -1.49, 6.94], [-9.49, -4.13, 9.01], [-9.54, -1.38, 9.04], [-7.09, -2.76, 9.04], [-8.31, -2.07, 11.15], [-5.92, -0.66, 11.15], [-10.71, -3.47, 11.15], [-5.94, -2.07, 13.25], [-8.33, -3.47, 13.26], [-8.29, -0.66, 13.26], [-9.52, -0.02, 15.4], [-9.46, -2.72, 15.35], [-7.14, -1.37, 15.39], [-7.12, 0.03, 17.51], [-9.56, -1.46, 17.57], [-7.06, -2.7, 17.45], [-4.76, -0.0, 6.91], [-4.73, -2.64, 6.93], [-4.78, 2.64, 6.94], [-7.14, -0.0, 9.01], [-4.78, -1.38, 9.04], [-4.74, 1.38, 9.04], [-3.56, -2.07, 11.15], [-1.16, -0.66, 11.15], [-8.35, 0.66, 11.15], [-3.57, 2.07, 13.23], [-5.98, 0.66, 13.25], [-3.53, -0.66, 13.25], [-4.75, -0.0, 15.37], [-7.13, 1.37, 15.36], [-4.82, 2.7, 15.32], [-2.35, -0.03, 17.36], [-4.56, -1.46, 17.49], [-4.77, 1.45, 17.6], [-0.0, -0.0, 6.91], [-2.38, 1.49, 6.93], [-14.25, -5.62, 6.94], [-2.38, -0.0, 9.01], [-2.42, 2.75, 9.04], [-14.21, -6.89, 9.04], [-1.2, 2.07, 11.15], [-13.03, -4.79, 11.15], [-3.6, 0.66, 11.15], [-13.05, -6.2, 13.25], [-1.23, 0.67, 13.26], [-15.4, -4.79, 13.26], [-2.4, 4.13, 15.38], [-2.36, 1.42, 15.35], [-14.25, -5.48, 15.38], [-14.27, -4.08, 17.54], [-2.47, 2.7, 17.54], [-14.22, -6.82, 17.41], [-11.87, -4.13, 6.91], [-11.85, -6.77, 6.93], [-11.89, -1.49, 6.94], [-14.25, -4.13, 9.01], [-11.89, -5.51, 9.04], [-11.85, -2.76, 9.04], [-10.67, -6.2, 11.15], [-8.28, -4.79, 11.15], [-15.47, -3.47, 11.15], [-10.68, -2.07, 13.23], [-13.1, -3.47, 13.25], [-10.64, -4.8, 13.25], [-11.86, -4.13, 15.36], [-14.25, -2.76, 15.36], [-11.93, -1.45, 15.32], [-9.41, -4.17, 17.36], [-11.61, -5.59, 17.44], [-11.86, -2.75, 17.62], [-5.5, 2.04, 33.41], [-7.5, 0.01, 33.41], [-3.62, 0.4, 32.14], [-5.58, -1.68, 32.14], [-5.85, 0.41, 32.1], [-6.67, -3.62, 32.1], [-7.46, 0.06, 30.71], [-5.44, 2.03, 30.71], [-4.93, -0.44, 29.65], [-6.95, -2.41, 29.65], [-8.76, -0.79, 28.28], [-6.83, 1.33, 28.28], [-6.53, -0.79, 28.28], [-3.31, -0.9, 28.28], [-6.95, -2.4, 26.91], [-4.92, -0.41, 26.91], [-5.44, 2.05, 25.8], [-7.47, 0.06, 25.8], [-3.63, 0.45, 24.43], [-5.56, -1.67, 24.43], [-5.86, 0.44, 24.43], [-6.68, -3.58, 24.43], [-7.41, 0.18, 23.0], [-5.3, 2.05, 22.99], [-4.9, -0.53, 22.01], [-7.02, -2.35, 21.95], [-8.52, -0.23, 20.06], [-6.17, 1.22, 20.05], [-6.75, -0.48, 21.08], [-3.16, -1.23, 21.09], [-6.06, -1.62, 19.35], [-3.83, -0.05, 19.47], [-14.99, -3.47, 33.41], [-2.76, 2.76, 33.41], [-13.11, -5.11, 32.14], [-0.84, 1.07, 32.14], [-15.33, -5.09, 32.1], [-1.93, -0.86, 32.1], [-2.72, 2.82, 30.71], [-14.92, -3.48, 30.71], [-14.41, -5.94, 29.65], [-2.21, 0.35, 29.65], [-4.02, 1.96, 28.28], [-16.32, -4.18, 28.28], [-1.79, 1.97, 28.28], [-12.8, -6.41, 28.28], [-2.21, 0.36, 26.91], [-14.41, -5.92, 26.91], [-14.93, -3.46, 25.8], [-2.73, 2.82, 25.8], [-13.12, -5.06, 24.43], [-0.82, 1.08, 24.43], [-15.34, -5.07, 24.43], [-1.94, -0.82, 24.43], [-2.67, 2.94, 23.0], [-14.83, -3.44, 23.03], [-14.41, -5.96, 21.9], [-2.25, 0.43, 21.91], [-3.86, 2.68, 19.8], [-15.74, -4.23, 20.07], [-2.15, 2.34, 21.09], [-12.65, -6.72, 21.12], [-1.42, 1.38, 19.34], [-13.13, -5.76, 19.24], [-10.25, -0.72, 33.41], [-12.24, -2.75, 33.41], [-8.36, -2.35, 32.14], [-10.32, -4.44, 32.14], [-10.59, -2.34, 32.1], [-11.42, -6.37, 32.1], [-12.21, -2.69, 30.71], [-10.18, -0.73, 30.71], [-9.67, -3.19, 29.65], [-11.7, -5.16, 29.65], [-13.51, -3.55, 28.28], [-11.57, -1.43, 28.28], [-11.28, -3.54, 28.28], [-8.05, -3.65, 28.28], [-11.69, -5.15, 26.91], [-9.67, -3.16, 26.91], [-10.19, -0.7, 25.8], [-12.21, -2.69, 25.8], [-8.37, -2.31, 24.43], [-10.31, -4.43, 24.43], [-10.6, -2.32, 24.43], [-11.43, -6.33, 24.43], [-12.16, -2.55, 23.0], [-10.07, -0.69, 23.0], [-9.66, -3.21, 21.95], [-11.78, -5.06, 21.98], [-13.27, -3.02, 20.08], [-10.93, -1.49, 19.82], [-11.52, -3.14, 21.11], [-7.94, -4.02, 21.07], [-10.89, -4.28, 19.46], [-8.49, -2.85, 19.39]], "relaxed_positions_A": [[-7.12, -4.13, 6.91], [-9.49, -2.64, 6.93], [-7.14, -1.49, 6.94], [-9.49, -4.13, 9.01], [-9.54, -1.38, 9.04], [-7.09, -2.76, 9.04], [-8.31, -2.07, 11.15], [-5.92, -0.66, 11.15], [-10.71, -3.47, 11.15], [-5.94, -2.07, 13.27], [-8.33, -3.47, 13.27], [-8.29, -0.67, 13.27], [-9.51, -0.02, 15.42], [-9.47, -2.71, 15.38], [-7.14, -1.39, 15.43], [-7.11, 0.04, 17.58], [-9.52, -1.41, 17.62], [-7.06, -2.75, 17.49], [-4.76, -0.0, 6.91], [-4.73, -2.64, 6.93], [-4.78, 2.64, 6.94], [-7.14, -0.0, 9.01], [-4.78, -1.38, 9.04], [-4.74, 1.38, 9.04], [-3.56, -2.07, 11.15], [-1.16, -0.66, 11.15], [-8.35, 0.66, 11.15], [-3.57, 2.07, 13.24], [-5.97, 0.66, 13.26], [-3.54, -0.66, 13.26], [-4.75, 0.01, 15.41], [-7.12, 1.38, 15.39], [-4.81, 2.71, 15.35], [-2.37, -0.02, 17.43], [-4.62, -1.44, 17.51], [-4.81, 1.47, 17.62], [-0.0, -0.0, 6.91], [-2.38, 1.49, 6.93], [-14.25, -5.62, 6.94], [-2.38, -0.0, 9.01], [-2.42, 2.75, 9.04], [-14.21, -6.89, 9.04], [-1.2, 2.07, 11.15], [-13.03, -4.79, 11.15], [-3.6, 0.66, 11.15], [-13.05, -6.2, 13.27], [-1.22, 0.67, 13.26], [-15.4, -4.8, 13.27], [-2.4, 4.13, 15.4], [-2.36, 1.42, 15.38], [-14.25, -5.5, 15.43], [-14.26, -4.1, 17.58], [-2.45, 2.75, 17.56], [-14.18, -6.89, 17.49], [-11.87, -4.13, 6.91], [-11.85, -6.77, 6.93], [-11.89, -1.49, 6.94], [-14.25, -4.13, 9.01], [-11.89, -5.51, 9.04], [-11.85, -2.76, 9.04], [-10.67, -6.2, 11.15], [-8.28, -4.79, 11.15], [-15.47, -3.47, 11.15], [-10.68, -2.07, 13.24], [-13.09, -3.47, 13.26], [-10.64, -4.8, 13.26], [-11.86, -4.11, 15.39], [-14.23, -2.74, 15.39], [-11.91, -1.43, 15.35], [-9.44, -4.17, 17.42], [-11.73, -5.54, 17.47], [-11.92, -2.73, 17.65], [-5.49, 2.04, 33.49], [-7.48, 0.01, 33.49], [-3.6, 0.41, 32.22], [-5.56, -1.67, 32.23], [-5.83, 0.42, 32.19], [-6.65, -3.61, 32.18], [-7.45, 0.07, 30.8], [-5.42, 2.04, 30.8], [-4.91, -0.43, 29.74], [-6.94, -2.4, 29.74], [-8.74, -0.78, 28.36], [-6.81, 1.34, 28.36], [-6.52, -0.78, 28.36], [-3.29, -0.89, 28.36], [-6.93, -2.39, 26.99], [-4.91, -0.4, 26.99], [-5.43, 2.06, 25.89], [-7.45, 0.07, 25.88], [-3.61, 0.46, 24.51], [-5.54, -1.67, 24.51], [-5.84, 0.45, 24.51], [-6.67, -3.57, 24.52], [-7.41, 0.13, 23.1], [-5.35, 2.07, 23.1], [-4.88, -0.47, 22.08], [-6.98, -2.39, 22.02], [-8.52, -0.26, 20.17], [-6.19, 1.22, 20.19], [-6.75, -0.53, 21.18], [-3.14, -1.22, 21.17], [-6.08, -1.61, 19.39], [-3.85, -0.05, 19.5], [-14.97, -3.46, 33.49], [-2.74, 2.77, 33.49], [-13.09, -5.1, 32.22], [-0.82, 1.08, 32.23], [-15.31, -5.09, 32.19], [-1.91, -0.85, 32.18], [-2.7, 2.82, 30.8], [-14.9, -3.47, 30.8], [-14.39, -5.94, 29.74], [-2.19, 0.36, 29.74], [-4.0, 1.97, 28.36], [-16.3, -4.17, 28.36], [-1.77, 1.98, 28.36], [-12.78, -6.4, 28.36], [-2.19, 0.37, 26.99], [-14.39, -5.91, 26.99], [-14.91, -3.45, 25.89], [-2.71, 2.82, 25.88], [-13.1, -5.05, 24.51], [-0.8, 1.09, 24.51], [-15.32, -5.06, 24.51], [-1.92, -0.82, 24.52], [-2.68, 2.85, 23.12], [-14.89, -3.4, 23.14], [-14.42, -5.87, 21.95], [-2.14, 0.39, 21.93], [-3.88, 2.7, 19.75], [-15.8, -4.18, 20.14], [-2.18, 2.35, 21.17], [-12.66, -6.73, 21.22], [-1.45, 1.44, 19.36], [-13.16, -5.73, 19.32], [-10.23, -0.71, 33.49], [-12.22, -2.74, 33.49], [-8.35, -2.35, 32.22], [-10.3, -4.43, 32.23], [-10.57, -2.33, 32.19], [-11.4, -6.36, 32.18], [-12.19, -2.68, 30.8], [-10.16, -0.72, 30.8], [-9.65, -3.18, 29.74], [-11.68, -5.15, 29.74], [-13.49, -3.54, 28.36], [-11.56, -1.42, 28.36], [-11.26, -3.53, 28.36], [-8.04, -3.64, 28.36], [-11.67, -5.14, 26.99], [-9.65, -3.16, 26.99], [-10.17, -0.7, 25.89], [-12.19, -2.68, 25.88], [-8.36, -2.3, 24.51], [-10.29, -4.42, 24.51], [-10.58, -2.31, 24.51], [-11.41, -6.32, 24.52], [-12.17, -2.63, 23.12], [-10.14, -0.67, 23.11], [-9.66, -3.12, 21.98], [-11.69, -5.1, 22.05], [-13.28, -3.01, 20.13], [-10.93, -1.52, 19.74], [-11.54, -3.14, 21.19], [-7.98, -4.07, 21.14], [-10.9, -4.3, 19.52], [-8.47, -2.89, 19.43]], "largest_force_eV_per_A": 0.048}, "notes_on_the_results": {"warnings": ["The joined cell has rearranged, moving an atom of Pd in Pd₃B by 1.3 Å, and another search could end elsewhere.", "The crystals have begun to react or mix, and the values include that. These atoms have lost at least half of their shortest bonds to their own crystal, and are bonded to the other: 6 Pd of Pd₃B (from B to Si)."]}, "run_times": ["structure search with the learned potential PET-MAD and D3 (168 atoms): 426 s on 16 vCPUs (AMD EPYC).", "r²SCAN+rVV10 relaxation of a slab in our DFT code, 3 runs (72 to 168 atoms): 127 to 883 s each on 16 vCPUs (AMD EPYC, Intel Xeon).", "r²SCAN+rVV10 single point of a slab in our DFT code, 3 runs (72 to 168 atoms): 40 to 375 s each on 16 vCPUs (AMD EPYC)."]}